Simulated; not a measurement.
{"formula": "NaPF6", "space_group": "Fm-3m", "property": "refractive index and optical absorption", "method": {"name": "r²SCAN by independent particles, moved to HSE06's gap, without excitons, local fields, phonons or spin–orbit coupling", "program": "dft", "known_error": "In our tests on 54 crystals with direct gaps over 1.2 eV, it missed the refractive index measured below the gap by 3% on average, while Abbe numbers were about a quarter too high, and absorption near the edge was often only half the measured."}, "notes": ["The onsets rest on HSE06's gap, which is too narrow in such halides, and leave out excitons, which lower a real edge and so take back part of that error. In our tests on five, that gap lay from 1.5 eV under the measured edge of absorption to 0.3 above it.", "The remaining notes are on the crystal's structure and ground state.", "A real form can lie above another if it is made at high pressure or temperature. DFT can also misrank two forms, as r²SCAN puts rutile above anatase, and hcp Co above bcc.", "The gap of a halide in r²SCAN is typically 25 to 35% too narrow, by our tests."], "caution": "The crystal's structure or ground state is in some doubt; see the notes after the results.", "structure": {"cell": {"a": 7.759}, "sites": [["Na", "4a", 0, 0, 0], ["P", "4b", 0.5, 0.5, 0.5], ["F", "24e", 0.292, 0, 0]], "relaxed_in": "r²SCAN", "starting_structure": "a measured one from the Crystallography Open Database"}, "values": {"refractive_index_at_long_wavelengths": 1.29, "electronic_permittivity": 1.67, "refractive_index_at_589_nm": 1.3, "abbe_number": 150, "onset_of_direct_absorption_at_1_per_μm_eV": 10.87, "onset_above_band_gap_eV": 1.06, "onset_of_direct_absorption_at_10_per_μm_eV": 11.17, "direct_absorption_at_589_nm_per_μm": 0, "efficiency_of_an_ideal_solar_cell_0.5_μm_thick_by_direct_absorption_percent": 0.0}, "ground_state": {"method": "r²SCAN", "program": "dft", "energy_above_hull_meV_per_atom": 8, "magnetic_order": "none"}, "notes_on_the_results": {"notes": ["Every transition is moved up by 1.40 eV, which makes the least direct gap 9.80 eV, as in HSE06. That is also its band gap.", "The transition across r²SCAN's least direct gap, at Γ, is forbidden or nearly so: its Kane energy 2|p|²/m is under 0.01 eV. The first transition at that point whose mean Kane energy is 1 eV or more lies 1.08 eV higher.", "Direct absorption that is under 1 per μm, but can still matter in a thick piece, begins at the least direct gap of 9.80 eV.", "Up to 17 eV, the mean ε₂, smoothed, has peaks of 0.93 at 13.3 eV and 0.86 at 15.9 eV.", "The remaining notes are on the crystal's structure and ground state.", "Its volume ends 6% larger than in the measured structure from which it began, which is beyond the usual error.", "The crystal lies 8 meV per atom above another structure of this formula, one built by analogy with a form of NaAsF₆, in space group R-3."]}, "run_times": {"this_property": ["HSE06 single point (8 atoms, 4×4×4 k-mesh): 6 s on 16 vCPUs (AMD EPYC).", "r²SCAN single point with independent-particle optics, 2 runs (8 atoms, 5×5×5 k-mesh): 4 s (1 k-point for the optics, 21 empty bands) and 15 s (31 empty bands) on 4 vCPUs (AMD EPYC).", "Together these used 2.9 vCPU-minutes."]}}